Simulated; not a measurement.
{"formula": "Ca2PBr", "space_group": "R-3m", "property": "effective masses", "method": {"name": "r²SCAN+rVV10 without spin–orbit coupling or phonons, as the bare bands' conductivity masses, averaged over each edge's carriers at 300 K", "program": "The DFT code and BoltzTraP2 26.3.1", "known_error": "In our tests against HSE06 with spin–orbit coupling, r²SCAN's mean masses were 8% off for the electrons of 12 semiconductors and 13% off for the holes of nine, which were mostly too light."}, "notes": ["A carrier's mass is the harmonic mean over directions.", "The distance to the next band is the least at one k-point, among the states within 0.1 eV of the edge.", "Spin–orbit coupling splits a degenerate valence top, and can make the holes' density-of-states mass lighter.", "Coordinates of k are in the reciprocal axes of the conventional cell.", "The remaining notes are on the crystal's structure and ground state.", "The gap in r²SCAN+rVV10 is typically 20 to 30% too narrow, by our tests."], "values": {"electron_mass_mₑ": 0.48, "electron_masses_by_direction_mₑ": {"in the ab plane": 0.46, "along c": 0.51}, "electron_density_of_states_mass_mₑ": 1.2, "effective_density_of_conduction_states_at_300_K_per_cm3": 3.1e+19, "conduction_bottom_at": "zone-boundary point k = (0, 0.5, 1)", "distance_to_the_next_conduction_band_eV": 1.46, "hole_mass_mₑ": 2.0, "hole_masses_by_direction_mₑ": {"in the ab plane": 1.7, "along c": 3.3}, "hole_density_of_states_mass_mₑ": 3.1, "effective_density_of_valence_states_at_300_K_per_cm3": 1.3e+20, "valence_top_at": "Γ", "distance_to_the_next_valence_band_eV": 0.0}, "structure": {"cell": {"a": 4.207, "c": 20.867}, "sites": [["Ca", "6c", 0, 0, 0.2649], ["P", "3a", 0, 0, 0], ["Br", "3b", 0, 0, 0.5]], "relaxed_in": "r²SCAN+rVV10", "starting_structure": "a calculated one, made by putting other elements into a structure from the Materials Project or the Crystallography Open Database and relaxing it with the learned potential PET-OMat"}, "ground_state": {"method": "r²SCAN+rVV10", "program": "dft", "energy_above_hull_meV_per_atom": 0, "magnetic_order": "none"}, "notes_on_the_results": {"notes": ["Two bands meet at the valence top, to within 5 meV."]}, "run_times": {"this_property": ["r²SCAN+rVV10 single point with band energies, 6 runs (4 atoms, 108 k-points): from 4 s (bands at 58 k-points) to 6 s (bands at 320 k-points) on 4 vCPUs (AMD EPYC), summing to 31 s.", "BoltzTraP2, band interpolation and Boltzmann transport (4 atoms, 3 bands, 710 irreducible k-points): 28 s on 4 vCPUs (Intel Xeon).", "Together these used 3.9 vCPU-minutes."]}}